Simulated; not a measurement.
{"material": "Fm-3m Co₂MnSi(111) on Fm-3m Ni(111)", "family": "joints between two conductors", "design": {"substrate": "Ni", "film": "Co2MnSi", "fit": 1}, "method": "One abrupt interface between two stoichiometric slabs in vacuum, at 0 K, with the film strained to the substrate. Indices are on the axes of each space group's standard setting. Each crystal was relaxed beforehand in r²SCAN+rVV10 in VASP. The learned potential PET-MAD ranked its faces and endings, and with D3 chose the arrangement, and but for magnetic metals and some other magnets set the film's thinning and inner displacements and each slab's far face, which DFT holds as they are. r²SCAN+rVV10 in our DFT code (PAW, 480 eV, dipole correction) relaxed up to 6 Å on each side of the interface, and the same atoms of each slab alone, for up to three pairs of endings. The values are those of the pair with the highest work of separation less the cost of its two cuts, which is the potential's less what the bare slabs gain in DFT.", "check_against_measurements": {"summary": "The works were compared with published values for 30 pairs. The 6 pairs of solid elements, whose values rest on estimated surface energies, were 0.27 J/m² off (root mean square), but the 24 of a metal on a carbide, nitride or boride, mostly measured as liquid drops and then raised by 28% (the median by which the solid metals' calculated surface energies exceed their liquids' measured surface tensions), were 1.3 J/m² too high on average, and their differences hardly beat predicting none (1.15 against 1.26 J/m²). The work functions of 41 faces, nearly all of elements, were 0.31 eV off, and 0.11 eV too low on average. Works between other compounds, and the distance, are unchecked. About a fifth of the library was added after this comparison: most of its magnets, ordered alloys and semimetals, every crystal of over 24 atoms, and those with Pr, Nd or a noble gas.", "properties": {"work of separation": {"bar": "missed, with an error in a change of 1.18 J/m², against a bar of 0.45 and 1.44 for predicting no change", "least_change_taken_as_resolved": "1.45 J/m²"}, "contact potential": {"bar": "missed, with an error in a change of 0.41 eV, against a bar of 0.30 and 0.82 for predicting no change", "least_change_taken_as_resolved": "0.45 eV"}}}, "warnings": ["Nothing tests how far the two crystals would react in time, or whether this interface could be grown. Other faces, endings or oxygen contents can give very different values."], "substrate": {"formula": "Ni", "space_group": "Fm-3m", "lattice_lengths_A": [3.469, 3.469, 3.469], "face": "(111)", "cells_in_the_ending": 1, "outer_planes_before_relaxing": "Ni, Ni at 2.0 Å", "bare_work_function_eV": 4.98}, "film": {"formula": "Co2MnSi", "space_group": "Fm-3m", "lattice_lengths_A": [5.573, 5.573, 5.573], "face": "(111)", "cells_in_the_ending": 1, "outer_planes_before_relaxing": "Co, Mn at 0.8 Å, Co at 1.6 Å, Si at 2.4 Å", "on_the_relaxed_bare_face": "each element's outermost atom lies at a depth of 0.0 Å for Co, 0.9 Å for Mn and 2.5 Å for Si", "note": "The lattice lengths are the unstrained crystal's, and the bare levels the strained film's.", "bare_work_function_eV": 3.55}, "fit": "3 cells of Co₂MnSi(111) on 7 of Ni(111), with [11-2] along [2-31], in 36.5 Å² and 90 atoms; the film is strained by −4.9% and −4.9% in the plane and +5.4% along its normal", "values": {"work_of_separation_J_per_m2": 4.31, "shortest_distance_across_A": 2.21, "contact_potential_eV": -1.43}, "standard_errors": {"work_of_separation_J_per_m2": 0.16, "contact_potential_eV": 0.69, "shortest_distance_across_A": 0.02}, "definitions": {"work_of_separation_J_per_m2": "The energy to part the interface into two relaxed slabs, with the film still strained.", "shortest_distance_across_A": "The shortest distance between an atom of the substrate and one of the film.", "contact_potential_eV": "The film's work function less the substrate's, on the bare faces that join.", "standard_errors": "Rough allowances for tied endings, a field in a slab, charge in r²SCAN's bands or a semimetal's gap on the k-mesh. They aren't statistical, and leave out the method's own error."}, "search": ["the learned potential PET-MAD, with D3's dispersion, relaxed 48 placings of 3 pairs of endings, and has a work of separation of 3.92 J/m² for this one", "Co₂MnSi ends, before relaxing and in one cell of its face, in Co, Mn at 0.8 Å, Co at 1.6 Å, Si at 2.4 Å", "the potential has no spin, and was given Ni in place of Co", "in the search, ferromagnetic Ni kept its bulk's structure throughout", "in the search, ferromagnetic Co₂MnSi kept its bulk's structure throughout"], "other_endings": ["in the same DFT with Co₂MnSi ending in Si, Co at 0.8 Å, Mn at 1.6 Å, Co at 2.4 Å, which ranks 0.01 J/m² behind: contact potential −0.05 eV and work of separation 4.00 J/m², with a bare work function of 4.92 eV for Co₂MnSi and Si–Ni nearest across (its joined cell's furthest atom, of Co, moved 0.37 Å)", "in the same DFT with Co₂MnSi ending in Mn, Co at 0.8 Å, Si at 1.6 Å, Co at 2.4 Å, which ranks 0.46 J/m² behind: contact potential −1.06 eV and work of separation 3.49 J/m², with a bare work function of 3.92 eV for Co₂MnSi and Mn–Ni nearest across (its joined cell's furthest atom, of Ni, moved 1.01 Å)", "another pair of endings ties with the first, in this ranking or in the potential's alone, so its values could have come first"], "bonding": "shortest distance across 2.21 Å (Co–Ni, the film's atom first); contacts within 1.17 times their covalent radii and 0.7 Å of both atoms' shortest: Co–Ni 35.6 per nm² at 2.21–2.89 Å, Mn–Ni 16.4 per nm² at 2.57–2.89 Å", "structure": {"cell_A": [[-1.226, 6.373, 0.0], [-4.906, -4.249, 0.0], [0.0, 0.0, 38.4]], "symbols": "Ni Ni Ni Ni Ni Ni Ni Ni Ni Ni Ni Ni Ni Ni Ni Ni Ni Ni Ni Ni Ni Ni Ni Ni Ni Ni Ni Ni Ni Ni Ni Ni Ni Ni Ni Ni Ni Ni Ni Ni Ni Ni Si Co Mn Co Si Co Mn Co Si Co Mn Co Si Co Mn Co Si Co Mn Co Si Co Mn Co Si Co Mn Co Si Co Mn Co Si Co Mn Co Si Co Mn Co Si Co Mn Co Si Co Mn Co", "substrate_atoms": 42, "positions_from_the_learned_potential_A": [[-2.45, -1.42, 6.86], [-3.68, -0.71, 8.87], [-3.68, -2.12, 10.87], [-2.45, -1.42, 12.87], [-3.68, -0.71, 14.87], [-3.68, -2.12, 16.88], [-3.68, 0.71, 6.86], [-4.91, 1.42, 8.87], [-4.91, 0.0, 10.87], [-3.68, 0.71, 12.87], [-4.91, 1.42, 14.87], [-4.91, 0.0, 16.88], [-1.23, 0.71, 6.86], [-2.45, 1.42, 8.87], [-2.45, 0.0, 10.87], [-1.23, 0.71, 12.87], [-2.45, 1.42, 14.87], [-2.45, 0.0, 16.88], [-2.45, 2.83, 6.86], [-3.68, 3.54, 8.87], [-3.68, 2.12, 10.87], [-2.45, 2.83, 12.87], [-3.68, 3.54, 14.87], [-3.68, 2.12, 16.88], [-4.91, 2.83, 6.86], [-4.91, -2.83, 8.87], [0.0, 0.0, 10.87], [-4.91, 2.83, 12.87], [-4.91, -2.83, 14.87], [0.0, 0.0, 16.88], [-4.91, -1.42, 6.86], [-1.23, 3.54, 8.87], [-1.23, 2.12, 10.87], [-4.91, -1.42, 12.87], [-1.23, 3.54, 14.87], [-1.23, 2.12, 16.88], [-1.23, 4.96, 6.86], [-1.23, -0.71, 8.87], [-2.45, 4.25, 10.87], [-1.23, 4.96, 12.87], [-1.23, -0.71, 14.87], [-2.45, 4.25, 16.88], [-1.48, 5.72, 31.54], [-4.75, 2.89, 30.69], [-0.66, 1.47, 29.84], [-1.48, 5.72, 28.99], [-4.75, 2.89, 28.15], [-0.66, 1.47, 27.3], [-1.48, 5.72, 26.45], [-4.75, 2.89, 25.6], [-0.66, 1.47, 24.75], [-1.48, 5.72, 23.91], [-4.75, 2.89, 23.06], [-0.66, 1.47, 22.21], [-1.48, 5.72, 21.36], [-4.75, 2.89, 20.51], [-0.66, 1.47, 19.67], [-1.48, 5.72, 18.82], [-2.7, 2.18, 31.54], [-1.07, 3.59, 30.69], [-3.11, 4.3, 29.84], [-2.7, 2.18, 28.99], [-1.07, 3.59, 28.15], [-3.11, 4.3, 27.3], [-2.7, 2.18, 26.45], [-1.07, 3.59, 25.6], [-3.11, 4.3, 24.75], [-2.7, 2.18, 23.91], [-1.07, 3.59, 23.06], [-3.11, 4.3, 22.21], [-2.7, 2.18, 21.36], [-1.07, 3.59, 20.51], [-3.11, 4.3, 19.67], [-2.7, 2.18, 18.82], [-3.93, -1.36, 31.54], [-2.3, 0.05, 30.69], [-4.34, 0.76, 29.84], [-3.93, -1.36, 28.99], [-2.3, 0.05, 28.15], [-4.34, 0.76, 27.3], [-3.93, -1.36, 26.45], [-2.3, 0.05, 25.6], [-4.34, 0.76, 24.75], [-3.93, -1.36, 23.91], [-2.3, 0.05, 23.06], [-4.34, 0.76, 22.21], [-3.93, -1.36, 21.36], [-2.3, 0.05, 20.51], [-4.34, 0.76, 19.67], [-3.93, -1.36, 18.82]], "relaxed_positions_A": [[-2.45, -1.42, 6.86], [-3.68, -0.71, 8.87], [-3.68, -2.12, 10.87], [-2.45, -1.41, 12.88], [-3.67, -0.69, 14.91], [-3.63, -2.16, 16.77], [-3.68, 0.71, 6.86], [-4.91, 1.42, 8.87], [-4.91, 0.0, 10.87], [-3.67, 0.71, 12.88], [-4.92, 1.41, 14.83], [-4.94, 0.05, 16.94], [-1.23, 0.71, 6.86], [-2.45, 1.42, 8.87], [-2.45, 0.0, 10.87], [-1.23, 0.7, 12.88], [-2.44, 1.4, 14.92], [-2.45, 0.01, 17.41], [-2.45, 2.83, 6.86], [-3.68, 3.54, 8.87], [-3.68, 2.12, 10.87], [-2.44, 2.82, 12.87], [-3.66, 3.53, 14.83], [-3.74, 2.1, 16.78], [-4.91, 2.83, 6.86], [-4.91, -2.83, 8.87], [0.0, 0.0, 10.87], [-4.91, 2.83, 12.85], [-4.9, -2.81, 14.83], [-0.0, 0.07, 16.76], [-4.91, -1.42, 6.86], [-1.23, 3.54, 8.87], [-1.23, 2.12, 10.87], [-4.9, -1.4, 12.87], [-1.23, 3.54, 14.9], [-1.17, 2.14, 16.93], [-1.23, 4.96, 6.86], [-1.23, -0.71, 8.87], [-2.45, 4.25, 10.87], [-1.24, 4.95, 12.87], [-1.25, -0.71, 14.91], [-2.47, 4.2, 16.94], [-1.62, 5.68, 31.18], [-4.89, 2.84, 30.33], [-0.8, 1.43, 29.48], [-1.62, 5.68, 28.63], [-4.89, 2.84, 27.78], [-0.8, 1.43, 26.94], [-1.62, 5.68, 26.09], [-4.89, 2.84, 25.24], [-0.8, 1.43, 24.39], [-1.62, 5.67, 23.61], [-4.89, 2.84, 22.77], [-0.8, 1.41, 21.91], [-1.62, 5.66, 21.1], [-4.89, 2.84, 20.36], [-0.76, 1.33, 19.34], [-1.62, 5.52, 18.74], [-2.84, 2.13, 31.18], [-1.21, 3.55, 30.33], [-3.25, 4.26, 29.48], [-2.84, 2.13, 28.63], [-1.21, 3.55, 27.78], [-3.25, 4.26, 26.94], [-2.84, 2.13, 26.09], [-1.21, 3.55, 25.24], [-3.25, 4.26, 24.39], [-2.84, 2.13, 23.61], [-1.21, 3.55, 22.75], [-3.26, 4.26, 21.91], [-2.83, 2.14, 21.1], [-1.21, 3.55, 20.33], [-3.35, 4.27, 19.35], [-2.72, 2.21, 18.74], [-4.07, -1.41, 31.18], [-2.43, 0.01, 30.33], [-4.48, 0.72, 29.48], [-4.07, -1.41, 28.63], [-2.43, 0.01, 27.78], [-4.48, 0.72, 26.94], [-4.07, -1.41, 26.09], [-2.43, 0.01, 25.24], [-4.48, 0.72, 24.39], [-4.07, -1.4, 23.61], [-2.44, 0.01, 22.75], [-4.47, 0.73, 21.91], [-4.09, -1.4, 21.1], [-2.44, 0.01, 20.3], [-4.42, 0.8, 19.35], [-4.2, -1.33, 18.74]], "largest_force_eV_per_A": 0.072}, "run_times": ["structure search with the learned potential PET-MAD and D3 (90 atoms): 127 s on 16 vCPUs (AMD EPYC).", "r²SCAN+rVV10 relaxation of a slab in our DFT code, 10 runs (42 to 90 atoms): 75 to 4,059 s each on 16 vCPUs (AMD EPYC, Intel Xeon).", "r²SCAN+rVV10 single point of a slab in our DFT code, 3 runs (90 atoms): 523 to 1,178 s each on 60 vCPUs (Intel Xeon).", "r²SCAN+rVV10 single point of a slab in our DFT code, 4 runs (42 to 48 atoms): 59 to 201 s each on 16 vCPUs (AMD EPYC).", "r²SCAN+rVV10 relaxation of a slab in our DFT code (48 atoms): 1,424 s on 16 vCPUs (AMD EPYC).", "r²SCAN+rVV10 single point of a slab in our DFT code, with no result as it stopped with an error, 6 runs: 550 to 1,403 s each on 16 vCPUs (AMD EPYC)."]}